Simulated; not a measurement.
{"formula": "La2PdAl7", "space_group": "I4_1md", "property": "optical response and colour of a metal", "method": {"name": "r²SCAN", "program": "dft", "known_error": "In our tests on 21 metals, its reflectance near 633 nm missed the measured one by 4 percentage points in the median, but by 19 to 28 in copper, TiN and AuAl₂, and in an earlier test by 38 in VN."}, "notes": ["The spectrum is that of independent particles, without local fields or spin–orbit coupling. The free electrons' damping isn't calculated, but taken as 0.1 eV. The transitions between bands are smeared by 0.1 eV, and their lifetimes, which would smooth peaks and dips, are left out.", "A reflectance is a flat surface's at normal incidence, and the colour is that of its mirror reflection in daylight. They and ε are means over polarisations. The film is free-standing and has that mean ε, and the sunlight is AM1.5G. The sphere is far smaller than the wavelength, and a value for a range is a mean over photon energy.", "r²SCAN misplaces the f levels of La, so the transitions from or to them are unreliable.", "The lowest plasmon is taken as the first energy at which ε₁ rises through zero with an ε₂ under 2, or under 5 if that zero is sharp. The strongest peak of energy loss can lie far higher. Over 8 eV ε₁ often grazes zero, so the plasmon can be many eV wide, and another zero could have counted. Its energy hasn't been tested against measurement."], "caution": "The crystal's structure or ground state is in some doubt; see the notes after the results.", "structure": {"cell": {"a": 6.162, "c": 21.834}, "sites": [["La", "4a", 0, 0, 0], ["La", "4a", 0, 0, 0.4999], ["Pd", "4a", 0, 0, 0.6815], ["Al", "4a", 0, 0, 0.1874], ["Al", "4a", 0, 0, 0.305], ["Al", "4a", 0, 0, 0.7942], ["Al", "16c", 0.2374, 0.2485, 0.8725]], "relaxed_in": "r²SCAN", "starting_structure": "a guess, made by putting other elements into another crystal's structure, and relaxing or resizing it with learned potentials"}, "values": {"unscreened_plasma_energy_of_free_electrons_eV": 3.0, "least_unscreened_plasma_energy_over_polarisations_eV": 2.39, "polarisation_of_plasmon_and_onset": "across c", "lowest_plasmon_eV": 13.45, "interband_onset_eV": null, "reflectance_percent": {"450 nm": 59, "550 nm": 59, "633 nm": 60, "650 nm": 60}, "permittivity_at_633_nm": {"ε1": -2.8, "ε2": 27}, "interband_ε2": {"0.5 eV": 77, "0.75 eV": 51, "1 eV": 44, "1.25 eV": 35, "1.5 eV": 32, "2 eV": 26, "3 eV": 16, "5 eV": 7.7}, "plasmonic_quality_−ε1/ε2_at_633_nm": 0.1, "colour_CIELAB": {"L*": 81, "a*": 1, "b*": 0, "C*": 2}, "sunlight_absorbed_by_an_opaque_piece_percent": 38, "daylight_through_a_10_nm_film_percent": 19, "width_of_hyperbolic_range_eV": 0.0, "absorption_of_a_small_sphere_in_water_um2_per_um3": {"400 to 700 nm": 13, "700 to 1350 nm": 4.1}, "mean_interband_ε2_from_800_to_2500_nm": 45}, "ground_state": {"method": "r²SCAN", "program": "dft", "energy_above_hull_meV_per_atom": 0, "magnetic_order": "none"}, "notes_on_the_results": {"notes": ["The free electrons' plasma energy is 3.00 eV (3.3 across c and 2.4 along c). The plasmon is given for light polarised across c, where the crystal conducts best. That polarisation's ε₁ first rises through zero at 0.73 eV, but with an ε₂ of 49 that is too damped to count as a plasmon. The lowest zero that is sharp, or has little loss, is the plasmon at 13.45 eV.", "For light polarised across c, the ε₂ of the transitions between bands is already over 1 at 0.3 eV, the lowest energy that is looked at, so no onset is given. A clear window, in which it stays under 1 just above the plasmon, is looked for only where the plasmon lies under 5 eV.", "At 633 nm, depending on the polarisation, it reflects 62% across c and 56% along c, a contrast of 6 points.", "The absorption of a small sphere of it in water has no strong, clear peak between 0.5 and 5 eV, but rises to 67 μm² per μm³ by 5 eV. The sphere's plasmon needs ε₁ near −3.5 and a small ε₂.", "From 0.73 eV to 1.55 eV, ε₁ is negative for one polarisation and positive for another, and that is the widest of several such stretches. But to count as hyperbolic it has to be larger in size than ε₂ in both, and no such range is 0.05 eV wide. Within that stretch it comes nearest at 1.32 eV, where ε is 4.8 + 37i across c and −4.8 + 29i along c.", "The remaining notes are on the crystal's structure and ground state.", "Learned potentials relaxed some other structures of this formula and put them higher, and DFT didn't calculate them, so one may still be lower."]}, "run_times": {"this_property": ["r²SCAN single point with independent-particle optics (20 atoms, 147 k-points, 176 empty bands): 47 min on 4 vCPUs (AMD EPYC)."]}}